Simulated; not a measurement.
{"formula": "RbIO2Cl2", "space_group": "Cmcm", "property": "effective masses", "method": {"name": "r²SCAN+rVV10 without spin–orbit coupling or phonons, as the bare bands' conductivity masses, averaged over each edge's carriers at 300 K", "program": "The DFT code and BoltzTraP2 26.3.1", "known_error": "We have no test on bands as narrow as its holes', whose masses depend strongly on the functional, and whose real carriers often hop as small polarons, while in our tests the electrons' masses of 12 semiconductors were 8% off HSE06's."}, "notes": ["A carrier's mass is the harmonic mean over directions.", "The distance to the next band is the least at one k-point, among the states within 0.1 eV of the edge.", "Spin–orbit coupling on its heavy atoms can change the masses markedly.", "Coordinates of k are in the reciprocal axes of the conventional cell.", "The remaining notes are on the crystal's structure and ground state.", "The gap of a halide in r²SCAN+rVV10 is typically 25 to 35% too narrow, by our tests."], "caution": "Some of these results are doubtful; see the notes after them.", "values": {"electron_mass_mₑ": 2.3, "electron_masses_by_direction_mₑ": {"along a": 1.0, "along c": 3.3, "along b": 19}, "electron_density_of_states_mass_mₑ": 3.8, "effective_density_of_conduction_states_at_300_K_per_cm3": 1.8e+20, "conduction_bottom_at": "Γ", "distance_to_the_next_conduction_band_eV": 0.08, "hole_mass_mₑ": 5.6, "hole_masses_by_direction_mₑ": {"along a": 4.2, "along b": 4.5, "along c": 13}, "hole_density_of_states_mass_mₑ": 13, "effective_density_of_valence_states_at_300_K_per_cm3": 1.2e+21, "valence_top_at": "Γ", "distance_to_the_next_valence_band_eV": 0.0}, "structure": {"cell": {"a": 10.143, "b": 8.163, "c": 7.829}, "sites": [["Rb", "4a", 0, 0, 0], ["I", "4c", 0, 0.4703, 0.25], ["Cl", "8g", 0.2505, 1.0056, 0.25], ["O", "8f", 0, 0.3325, 0.073]], "relaxed_in": "r²SCAN+rVV10", "starting_structure": "a calculated one from the Open Quantum Materials Database"}, "ground_state": {"method": "r²SCAN+rVV10", "program": "dft", "energy_above_hull_meV_per_atom": 70, "magnetic_order": "none"}, "notes_on_the_results": {"notes": ["With spin–orbit coupling the valence top is at a point near k = (0.42, 0, 0.5), so the holes' masses may differ from these."]}, "run_times": {"this_property": ["r²SCAN+rVV10 single point with band energies, 5 runs (12 atoms, 32 k-points): from 9 s (bands at 36 k-points) to 21 s (bands at 320 k-points) on 16 vCPUs (Intel Xeon), summing to 76 s.", "BoltzTraP2, band interpolation and Boltzmann transport (12 atoms, 10 bands, 472 irreducible k-points): 5 s on 4 vCPUs (AMD EPYC).", "Together these used 21 vCPU-minutes."]}}